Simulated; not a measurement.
{"formula": "ScNiAs", "space_group": "Pnma", "property": "Bader charges", "method": {"name": "r²SCAN, with Bader's analysis of the density", "program": "our DFT code", "known_error": "In our tests on over 100 crystals, our DFT code's and VASP's mean charges of an element differed by 0.01 e in the median, and by about 0.3 e at most, in perchlorates, where our DFT code's match a calculation with all the electrons."}, "notes": ["A Bader charge is not an oxidation state: in a salt it's usually smaller, and in an alloy it also counts how the atoms share the space.", "Our own script averages the atoms' charges, and gives any maximum of the density on a bond between two like atoms of a non-metal or metalloid to those atoms.", "Electrons between the atoms, as in an electride, count as an atom's unless the density has a maximum there."], "caution": "The crystal's structure or ground state is in some doubt; see the notes after the results.", "structure": {"cell": {"a": 6.523, "b": 3.862, "c": 7.217}, "sites": [["Sc", "4c", 0.0203, 0.25, 0.1908], ["Ni", "4c", 0.1371, 0.25, 0.5614], ["As", "4c", 0.2613, 0.25, 0.8832]], "relaxed_in": "r²SCAN", "starting_structure": "a calculated one from the Open Quantum Materials Database"}, "values": {"mean_charges_e": {"Sc": 1.55, "Ni": -0.28, "As": -1.27}, "mean_basin_volumes_Å3": {"Sc": 10.6, "Ni": 13.6, "As": 21.2}}, "ground_state": {"method": "r²SCAN", "program": "our DFT code", "energy_above_hull_meV_per_atom": 0, "magnetic_order": "none"}, "notes_on_the_results": {"notes": ["The remaining notes are on the crystal's structure and ground state.", "The ground state's bands, in r²SCAN, touch or overlap only slightly, and that functional can close a real gap."]}, "run_times": {"this_property": ["Our DFT code, r²SCAN single point with Bader charges (12 atoms, 500 k-points): 15 s on 16 vCPUs (AMD EPYC)."]}}